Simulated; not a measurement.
{"formula": "ZnBe3Se4", "space_group": "P-43m", "property": "band gap under pressure", "method": {"name": "r²SCAN, from cells of slightly less and more volume with the shape and atoms relaxed, at 0 K", "program": "dft", "known_error": "In our tests of r²SCAN on nine mostly stiff crystals without moments, the gap's dE/d ln V was on average 1.0 eV from the measured one and its dE/dP 7 meV per GPa, though a soft crystal's error per GPa can be many times that."}, "notes": ["The remaining notes are on the crystal's structure and ground state.", "The gap in r²SCAN is typically 20 to 30% too narrow, by our tests."], "values": {"gap_slope_with_pressure_meV_per_GPa": -24.8, "gap_slope_with_log_volume_eV": 1.88, "least_direct_gap_slope_with_log_volume_eV": 1.88, "hydrostatic_bulk_modulus_GPa": 75.8}, "structure": {"cell": {"a": 5.293}, "sites": [["Zn", "1a", 0, 0, 0], ["Be", "3c", 0, 0.5, 0.5], ["Se", "4e", 0.2618, 0.2618, 0.2618]], "relaxed_in": "r²SCAN", "starting_structure": "a calculated one, made by putting other elements into a structure from the Materials Project or the Crystallography Open Database and relaxing it with the learned potential PET-OMat"}, "ground_state": {"method": "r²SCAN", "program": "dft", "energy_above_hull_meV_per_atom": 25, "band_gap_eV": 3.17, "magnetic_order": "none"}, "notes_on_the_results": {"notes": ["With 2% less and more volume (steps of 0.02 in ln V), and the shape and atoms relaxed, the pressure changes by +1.57 and −1.46 GPa, which is a bulk modulus of 75.8 GPa.", "The r²SCAN gap changes by −38 meV when squeezed and by +37 meV when stretched, so dE/d ln V is 1.88 eV and dE/dP is −24.8 meV per GPa.", "The gap stays direct, so the least direct gap has nearly the same slope."]}, "run_times": {"this_property": ["r²SCAN relaxation in a fixed cell, 3 runs (8 atoms, 256 k-points): from 8 s (1 step) to 12 s (2 steps) on 4 vCPUs (AMD EPYC), summing to 31 s.", "r²SCAN single point with band energies, 3 runs (8 atoms, 54 k-points, bands at 14 k-points): 5 to 7 s each on 4 vCPUs (AMD EPYC), summing to 19 s.", "Together these used 3.3 vCPU-minutes."]}}